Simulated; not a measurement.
{"formula": "Ta2MnNi9", "space_group": "P4/mmm", "property": "magnetic moments under pressure", "method": {"name": "r²SCAN, from cells of slightly less and more volume with the shape and atoms relaxed, at 0 K", "program": "dft", "known_error": "In our tests of r²SCAN on three strongly magnetic metals, the net moment's fall with pressure was within 12% of the measured one in two of them, but three times too small in YFe₂, and in 29 crystals whose d ln m/d ln V was 1 or more, another meta-GGA found no magnetic order in half, and typically differed by a factor of two in the rest."}, "notes": ["The values leave out spin–orbit coupling.", "The remaining notes are on the crystal's structure and ground state.", "r²SCAN can give a metal moments that are too large, or that the real one lacks, and can choose the wrong order."], "caution": "The crystal's structure or ground state is in some doubt; see the notes after the results.", "values": {"log_moment_slope_with_log_volume": 0.25, "hydrostatic_bulk_modulus_GPa": 219}, "structure": {"cell": {"a": 3.62, "c": 10.792}, "sites": [["Ta", "2g", 0, 0, 0.3259], ["Mn", "1a", 0, 0, 0], ["Ni", "1c", 0.5, 0.5, 0], ["Ni", "2e", 0, 0.5, 0.5], ["Ni", "2h", 0.5, 0.5, 0.3353], ["Ni", "4i", 0, 0.5, 0.166]], "relaxed_in": "r²SCAN", "starting_structure": "a calculated one from the Alexandria database"}, "ground_state": {"method": "r²SCAN", "program": "dft", "energy_above_hull_meV_per_atom": 26, "magnetic_order": "antiferromagnetic", "kind_of_order_is_decided_in_this_method": false}, "notes_on_the_results": {"notes": ["With 2% less and more volume (steps of 0.02 in ln V), and the shape and atoms relaxed, in the same magnetic order, the pressure changes by +4.58 and −4.17 GPa, which is a bulk modulus of 219 GPa. Each 1% of volume changes a by 0.33% and c by 0.34%.", "The integral of the spin density's size, which is 0.48 μB per atom, changes by −0.51% when squeezed and by +0.50% when stretched, so d ln m/d ln V is 0.25.", "The remaining notes are on the crystal's structure and ground state.", "The magnetic order is undecided, since the lowest states are too close to rank with confidence."]}, "run_times": {"this_property": ["r²SCAN relaxation in a fixed cell, 5 runs (24 atoms, 392 k-points, spin-polarised): from 98 s to 3.1 min (both of those: 3 steps) on 16 vCPUs (Intel Xeon), summing to 12 min."]}}